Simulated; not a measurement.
{"formula": "MoPd6Ga", "space_group": "P4/mmm", "property": "magnetic ground state among collinear orders", "method": {"name": "r²SCAN", "program": "dft", "known_error": "On metals with no moment on V to Ni or in an f shell in our tests, it told rightly whether a magnet has a net moment or is an antiferromagnet in 4 of 7, gave moments to 7 of 18 that have no magnetic order, and made weak magnets' moments several times too large. Its competing phases and elements may have used any of our builds. Put on one zero, their energies agreed within 0.13 meV per atom in nine of ten, but about one magnetic run in fifty ended in another state."}, "notes": ["The moments are spins alone, and a site's is that within a sphere whose radius is about 0.4 of its atom's shortest bond.", "r²SCAN can give a metal moments that are too large, or that the real one lacks, and can choose the wrong order."], "caution": "Some of these results are doubtful; see the notes after them.", "values": {"magnetic_order": "antiferromagnetic", "kind_of_order_is_decided_in_this_method": true, "net_moment_μB_per_formula_unit": 0.0, "site_moments_μB": {"Mo": [0.98, -0.98]}, "list_of_orders": [{"order": "the ground state's order (spins opposed in none of the Mo–Mo pairs at 3.90 Å and all at 7.80 Å)", "energy_meV_per_magnetic_atom": -5.5}, {"order": "parallel spins", "energy_meV_per_magnetic_atom": 0}, {"order": "spins opposed in all of the Mo–Mo pairs at 3.90 Å and all at 7.80 Å", "energy_meV_per_magnetic_atom": 11.9}, {"order": "spins opposed in all of the Mo–Mo pairs at 3.90 Å and none at 7.80 Å", "energy_meV_per_magnetic_atom": 14.9}]}, "structure": {"cell": {"a": 3.897, "c": 7.796}, "sites": [["Mo", "1a", 0, 0, 0], ["Pd", "1c", 0.5, 0.5, 0], ["Pd", "1d", 0.5, 0.5, 0.5], ["Pd", "4i", 0, 0.5, 0.2473], ["Ga", "1b", 0, 0, 0.5]], "relaxed_in": "r²SCAN", "starting_structure": "a calculated one from the Alexandria database"}, "ground_state": {"method": "r²SCAN", "program": "dft", "energy_above_hull_meV_per_atom": 45}, "notes_on_the_results": {"notes": ["By their coarse meshes of k-points, the list's energies can be several meV off.", "Spins are parallel out to 5.51 Å, and opposed in 1/3 of the Mo–Mo pairs at 7.79 Å and in half at 8.71 Å. The spins form alternating (001) layers, 7.8 Å apart.", "This is the lowest state found from eight collinear starts. The list's distances and energies, per Mo, are from rougher runs with fewer k-points, on the structure relaxed from parallel spins. With the full k-points, and relaxed only where that promised a gain, this state lies 5.7 meV per Mo below parallel spins. Relaxing this order promised next to no gain, so its structure is the one to which the parallel start relaxed. The list leaves out further states, from +17.2 up."]}}